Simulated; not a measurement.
{"formula": "BaSrZnO3", "space_group": "Cmcm", "property": "relaxed structure and formation energy", "method": {"name": "r²SCAN", "program": "dft", "known_error": "On oxides and halides in our tests, it missed measured formation enthalpies by 0.07 eV per atom and volumes by 1% on average. Its competing phases and elements may have used any of our builds. Put on one zero, their energies agreed within 0.13 meV per atom in nine of ten, but about one magnetic run in fifty ended in another state."}, "notes": ["A learned potential took the relaxation's first steps, and DFT finished it. No distortion of lower symmetry was looked for, except any that an order of spins or orbitals brings, so the crystal may be unstable against one.", "The hull is built from a list of measured and predicted phases of these elements, in the same method. Most of those were relaxed by a learned potential and then loosely by DFT, which in a few left the potential's cell as it was.", "A label such as O1 counts that element's sites, in the structure's order.", "The formation energy is relative to bcc Ba, fcc Sr (ferromagnetic in r²SCAN, unlike the real metal; the moments lower that metal by about 8 meV per Sr atom), hcp Zn and O₂ molecules.", "Our list of phases has no other structure of this formula, so none was compared.", "The gap in r²SCAN is typically 20 to 30% too narrow, by our tests."], "caution": "Some of these results are doubtful; see the notes after them.", "values": {"formation_energy_eV_per_atom": -2.412, "energy_above_hull_meV_per_atom": 88, "cohesive_energy_eV_per_atom": 4.72, "band_gap_eV": 2.81, "gap_is_direct": true, "least_direct_gap_eV": 2.81, "density_g_per_cm3": 5.26, "volume_Å3_per_atom": 17.8, "magnetic_order": "none", "dimensions_of_bonding": 3, "is_polar": false, "nearest_neighbours_Å": {"Zn–O": 1.94, "Sr–O": 2.49, "Ba–O": 2.75}, "neighbours": {"Ba": "6 O (4 at 2.75 and 2 at 2.84 Å) [distorted BaO₆ trigonal prism]", "Sr": "6 O (4 at 2.49 and 2 at 2.67 Å) [SrO₆ octahedron, angles 78 to 102°]", "Zn": "4 O (2 at 1.94 and 2 at 2.07 Å) [ZnO₄ tetrahedron, angles 102 to 119°]", "O1": "2 Zn at 2.07 Å (119° apart), 2 Sr at 2.67 Å and 2 Ba at 2.84 Å", "O2": "1 Zn at 1.94 Å, 2 Sr at 2.49 Å and 2 Ba at 2.75 Å"}, "shortest_distances_of_other_pairs_Å": {"Sr–Zn": 3.1, "Ba–Zn": 3.21, "Ba–Ba": 3.56, "Sr–Sr": 3.56, "Zn–Zn": 3.56, "Ba–Sr": 3.82}, "lowest_mixture_of_other_formulas": [{"formula": "BaZnO2", "space_group": "P3_121", "share_of_atoms": 0.667, "formation_energy_eV_per_atom": -2.263, "structure_is_from": "the Materials Project"}, {"formula": "SrO", "space_group": "Fm-3m", "share_of_atoms": 0.333, "formation_energy_eV_per_atom": -2.976, "structure_is_from": "the Materials Project"}], "energy_above_that_mixture_meV_per_atom": 88}, "structure": {"cell": {"a": 3.561, "b": 11.847, "c": 10.128}, "sites": [["Ba", "4c", 0, 0.242, 0.25], ["Sr", "4a", 0, 0, 0], ["Zn", "4c", 0, 0.517, 0.25], ["O", "4c", 0, 0.9285, 0.25], ["O", "8f", 0, 0.3805, 0.6009]], "relaxed_in": "r²SCAN", "before_relaxation": {"source": "a calculated one from the Alexandria database", "space_group": "Cmcm", "cell": {"a": 3.6, "b": 12.02, "c": 10.334}, "sites": [["Ba", "4c", 0, 0.2386, 0.25], ["Sr", "4a", 0, 0, 0], ["Zn", "4c", 0, 0.5135, 0.25], ["O", "4c", 0, 0.9234, 0.25], ["O", "8f", 0, 0.3831, 0.6019]]}}, "notes_on_the_results": {"notes": ["In a separate calculation of its elastic constants at 0 K, a strain lowered the structure's energy, so it came out mechanically unstable. These values are for it undistorted.", "Through its 6 O, Ba shares faces with 2 Ba, edges with 2 Sr and 3 Zn, and corners with 8 Sr and 2 Zn. Through its 6 O, Sr shares edges with 2 Ba, 2 Sr and 4 Zn, and corners with 8 Ba and 2 Sr (Sr–O–Sr 143°). Through its 4 O, Zn shares edges with 3 Ba and 4 Sr, and corners with 2 Ba and 2 Zn (Zn–O–Zn 119°).", "No moments survive from a start with parallel spins.", "The band gap is direct, at Γ."]}, "run_times": {"relaxation_and_ground_state": ["The learned potential PET-MAD, first guess at the structure, which DFT may not use (12 atoms): 22 s on 4 vCPUs (AMD EPYC).", "r²SCAN single point, 2 runs (12 atoms): 17 s (81 k-points, spin-polarised) and 17 s (192 k-points) on 4 vCPUs (AMD EPYC).", "r²SCAN relaxation (12 atoms, 81 k-points, 6 steps): 21 s on 4 vCPUs (AMD EPYC).", "r²SCAN single point with band energies (12 atoms, 81 k-points, bands at 82 k-points): 8 s on 16 vCPUs (AMD EPYC).", "r²SCAN single point with band energies, 2 runs (12 atoms, 81 k-points): 10 s (bands at 7 k-points) and 12 s (bands at 11 k-points) on 4 vCPUs (AMD EPYC).", "Together these used 8.7 vCPU-minutes."]}}